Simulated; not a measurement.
{"formula": "YPO4", "space_group": "I4_1/amd", "property": "the electronic and static permittivities, Born charges and optical vibrations at Γ", "method": {"name": "the dielectric response, starting from the crystal as relaxed in r²SCAN0", "program": "our DFT code", "run_in": "r²SCAN0", "as_run": ["Our DFT code calculated the response to a field and the vibrations at Γ by perturbation theory in r²SCAN0, for the relaxed crystal."], "by_quantity": ["birefringence: r²SCAN0, of the electrons alone, at long wavelengths; in size", "refractive index: r²SCAN0, of the electrons alone, at long wavelengths"], "in_general": "Perturbation theory gives the electronic permittivity and, except in most magnets, the Born charges. Where it can't take the ground state's functional, another stands in. Harmonic vibrations give the ions' part. Against measurements, r²SCAN's electronic permittivity was typically 5% off (HSE06's 2%), at worst 31% high or 66% low, and the top frequency 3%. Across 120 crystals, r²SCAN's static permittivity was typically 4% off below 20, and 21% above. Our DFT code gives the electrons' response and force constants. A repeat uses VASP. Our own scripts take slopes where runs give only forces or Berry phases, impose symmetry and sum rules, find the modes, and apply Gonze and Lee's formulas."}, "notes": ["Our DFT code calculated the response to a field and the vibrations at Γ by perturbation theory in r²SCAN0, for the relaxed crystal."], "values": {"electronic_permittivity": 2.91, "static_permittivity": 8.0, "refractive_index": 1.707, "birefringence": 0.088, "lowest_optical_vibration_at_Γ_in_cm⁻¹": 122, "highest_vibration_at_Γ_without_the_longitudinal_shift_in_cm⁻¹": 1099, "highest_vibration_at_Γ_with_the_longitudinal_shift_in_cm⁻¹": 1229}, "structure": {"origin_choice": 2, "cell": {"a": 6.871, "c": 5.997}, "sites": [["Y", "4a", 0, 0.75, 0.125], ["P", "4b", 0, 0.25, 0.375], ["O", "16h", 0, 0.0758, 0.2161]], "relaxed_in": "r²SCAN0", "starting_structure": "a measured one from the Crystallography Open Database"}, "notes_on_the_results": {"notes": ["Electronic permittivity ε∞, with the ions held: 2.81 in the plane of a and b and 3.11 along c, with a mean of 2.91. Well below the gap and above the vibrations, the mean gives a refractive index of 1.707, and the birefringence is 0.088, with the higher index for a field along c.", "Born charges in e, as means over directions: Y +3.87, P +3.73 (principal values +3.42, +3.42 and +4.34), O −1.90 (principal values −2.85, −1.78 and −1.07).", "Static permittivity, with the ions free and the cell held: 7.71 in the plane of a and b and 8.67 along c, with a mean of 8.03. Of the 5.12 that the ions add to the mean, 2.42 comes from the vibration at 228 cm⁻¹ (kinetic energy 48% Y, 41% O and 12% P), 1.52 from that at 307 cm⁻¹ (49% Y and 45% O) and 0.47 from that at 1028 cm⁻¹ (59% O and 41% P). The polar vibrations' mean frequency, weighted by what each adds and taken over inverse squares, is 278 cm⁻¹.", "Optical vibrations at Γ, without the longitudinal shift, run from 122 to 1099 cm⁻¹, and number 33. The lowest one's kinetic energy is 100% O, and the highest one's 54% O and 45% P. With the field that a long polar wave brings, the highest frequency in any direction is 1229 cm⁻¹."]}, "run_times": {"this_calculation": ["Our DFT code, r²SCAN0 DFPT Γ-point phonons with their ground state (12 atoms, 4×4×4 k-mesh): 5.2 min on 16 vCPUs (AMD EPYC).", "Our DFT code, r²SCAN0 single point (12 atoms, 3×3×3 k-mesh): 10 s on 16 vCPUs (AMD EPYC).", "Our DFT code, r²SCAN0 DFPT permittivity and Born charges with their ground state (12 atoms, 3×3×3 k-mesh): 42 s on 16 vCPUs (AMD EPYC).", "Together these used 97 vCPU-minutes."]}}